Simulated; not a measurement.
{"formula": "Pd5Cu2Au5", "space_group": "C2/m", "property": "plasma frequency and Fermi velocity", "method": {"name": "r²SCAN", "program": "The DFT code and BoltzTraP2 26.3.1", "known_error": "In our tests on 28 metals, its plasma frequencies missed the measured ones by 13% in the median and were mostly too high, most of all in the magnets Fe and FeSn, at 1.7 and 2.6 times the measured."}, "notes": ["BoltzTraP2 interpolated the bands from 6860 irreducible k-points. The sums over the Fermi surface are at 300 K, without spin–orbit coupling. The plasma frequency is Drude's, unscreened. All electrons are taken to have one mean free path λ, which isn't calculated. Correlations that make electrons heavier are left out."], "values": {"plasma_frequency_eV": 5.71, "rms_fermi_velocity_1e5_m_per_s": 7.33, "resistivity_times_mean_free_path_1e-16_ohm_m2": 12.0, "lowest_plasma_frequency_eV": 5.23, "highest_plasma_frequency_eV": 5.97, "resistivity_times_mean_free_path_along_best_axis_1e-16_ohm_m2": 10.6, "resistivity_times_mean_free_path_along_worst_axis_1e-16_ohm_m2": 13.8}, "structure": {"cell": {"a": 12.029, "b": 3.956, "c": 8.776, "beta": 117.46}, "sites": [["Pd", "2a", 0, 0, 0], ["Pd", "4i", 0.0912, 0, 0.7647], ["Pd", "4i", 0.1673, 0, 0.5002], ["Cu", "4i", 0.3344, 0, 0.0012], ["Au", "2d", 0, 0.5, 0.5], ["Au", "4i", 0.2484, 0, 0.2348], ["Au", "4i", 0.4201, 0, 0.7565]], "relaxed_in": "r²SCAN", "starting_structure": "a calculated one from the Alexandria database"}, "ground_state": {"method": "r²SCAN", "program": "dft", "energy_above_hull_meV_per_atom": 17, "magnetic_order": "none"}, "notes_on_the_results": {"notes": ["The plasma frequency is 5.97 eV at 9° from the normal to the bc plane, 5.90 along b and 5.23 at 9° from c, with a root mean square of 5.71. On their own k-mesh, these sums have 0.36 states per eV and atom at the Fermi level.", "The resistivity times λ is 10.6 × 10⁻¹⁶ Ω m² at 6° from a, 12.0 along b and 13.8 at 6° from the normal to the ab plane, with a harmonic mean of 12.0."]}, "run_times": {"this_property": ["r²SCAN single point with band energies, 20 runs (12 atoms, 240 k-points): from 17 s (bands at 124 k-points) to 53 s (bands at 762 k-points) on 16 vCPUs, summing to 10 min.", "BoltzTraP2, band interpolation and Boltzmann transport, 4 runs (12 atoms, 7 bands): from 14 s (124 irreducible k-points) to 47 s (2,378 irreducible k-points) on 4 vCPUs (AMD EPYC), summing to 92 s.", "BoltzTraP2, band interpolation and Boltzmann transport (12 atoms, 7 bands, 6,860 irreducible k-points): 1.9 min on 32 vCPUs (Intel Xeon).", "Together these used 3.8 vCPU-hours."]}}